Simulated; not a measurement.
{"formula": "Rh7Sn3B2", "space_group": "Cmmm", "property": "plasma frequency and Fermi velocity", "method": {"name": "r²SCAN", "program": "The DFT code and BoltzTraP2 26.3.1", "known_error": "In our tests on 28 metals, its plasma frequencies missed the measured ones by 13% in the median and were mostly too high, most of all in the magnets Fe and FeSn, at 1.7 and 2.6 times the measured."}, "notes": ["BoltzTraP2 interpolated the bands from 212 irreducible k-points. The sums over the Fermi surface are at 300 K, without spin–orbit coupling. The plasma frequency is Drude's, unscreened. All electrons are taken to have one mean free path λ, which isn't calculated. Correlations that make electrons heavier are left out."], "structure": {"cell": {"a": 4.107, "b": 20.554, "c": 4.097}, "sites": [["Rh", "2a", 0, 0, 0], ["Rh", "4i", 0, 0.2032, 0], ["Rh", "4i", 0, 0.398, 0], ["Rh", "4j", 0, 0.0938, 0.5], ["Sn", "2c", 0.5, 0, 0.5], ["Sn", "4j", 0, 0.3081, 0.5], ["B", "4i", 0, 0.1046, 0]], "relaxed_in": "r²SCAN", "starting_structure": "a calculated one from the Alexandria database"}, "values": {"plasma_frequency_eV": 2.13, "rms_fermi_velocity_1e5_m_per_s": 2.72, "resistivity_times_mean_free_path_1e-16_ohm_m2": 32.2, "lowest_plasma_frequency_eV": 1.49, "highest_plasma_frequency_eV": 2.68, "resistivity_times_mean_free_path_along_best_axis_1e-16_ohm_m2": 22.6, "resistivity_times_mean_free_path_along_worst_axis_1e-16_ohm_m2": 60.8}, "ground_state": {"method": "r²SCAN", "program": "dft", "energy_above_hull_meV_per_atom": 81, "magnetic_order": "none"}, "notes_on_the_results": {"notes": ["The plasma frequency is 2.68 eV along c, 2.06 along a and 1.49 along b, with a root mean square of 2.13. On their own k-mesh, these sums have 0.34 states per eV and atom at the Fermi level.", "The resistivity times λ is 22.6 × 10⁻¹⁶ Ω m² along c, 30.8 along a and 60.8 along b, with a harmonic mean of 32.2."]}, "run_times": {"this_property": ["r²SCAN single point with band energies, 3 runs (12 atoms, 240 k-points): from 9 s (bands at 96 k-points) to 14 s (bands at 320 k-points) on 16 vCPUs (AMD EPYC), summing to 32 s.", "BoltzTraP2, band interpolation and Boltzmann transport, 2 runs (12 atoms, 8 bands): 4 s (96 irreducible k-points) and 4 s (212 irreducible k-points) on 4 vCPUs (AMD EPYC).", "Together these used 9.1 vCPU-minutes."]}}